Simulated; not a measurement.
{"formula": "CoGa(BO3)2", "space_group": "R-3", "property": "band gap", "method": {"name": "HSE06, without phonons or spin–orbit coupling, but for the values that name the coupling", "program": "dft", "known_error": "In our tests on eight compounds of Cr, Fe, Co or Ni without moments, HSE06's gap was always wider than the measured one, by 0.5 to 2.3 eV, about as much as it lay above plain r²SCAN's."}, "notes": ["If this gap lies between the filled and the empty d levels of Co, HSE06 may overstate it, since in pyrite it sets such levels over 1 eV farther apart than GW does (Zhang and Jiang, 2021, Front. Chem. 9, 747972).", "HSE06's band edges were sought on its k-mesh, at points where the ground state's bands lie at or near their edges, and where its own levels pointed to a narrower gap. So a place that symmetry doesn't fix is usually taken from those bands, and is only rough.", "Coordinates of k are in the reciprocal axes of the conventional cell."], "values": {"band_gap_eV": 4.25, "gap_type": "indirect", "valence_top_at": "near k = (0.48, −0.12, 0.64)", "conduction_bottom_at": "near k = (0.41, −0.3, 1.08)", "least_direct_gap_eV": 4.31, "least_direct_gap_at": "near k = (0.44, −0.22, 0.79)", "band_gap_with_spin_orbit_eV": 4.25}, "structure": {"cell": {"a": 4.515, "c": 13.955}, "sites": [["Co", "3a", 0, 0, 0], ["Ga", "3b", 0, 0, 0.5], ["B", "6c", 0, 0, 0.2535], ["O", "18f", 0.0064, 0.3076, 0.7482]], "relaxed_in": "r²SCAN+U (U = 2.3 eV on Co)", "starting_structure": "a calculated one from the Alexandria database"}, "ground_state": {"method": "r²SCAN+U", "program": "dft", "energy_above_hull_meV_per_atom": 29, "band_gap_eV": 2.83, "magnetic_order": "none"}, "notes_on_the_results": {"notes": ["Spin–orbit coupling doesn't change the gap in r²SCAN on this structure, and so is taken not to change HSE06's.", "The remaining notes are on the crystal's structure and ground state.", "The crystal's relaxation began in space group P-1 with 10 atoms in the primitive cell, and ended within 0.03 Å of the higher symmetry of space group R-3."]}, "run_times": {"this_property": ["HSE06 single point with band energies (10 atoms, 5×5×5 k-mesh, bands at 14 k-points): 14 s on 16 vCPUs (Intel Xeon).", "r²SCAN single point (10 atoms, 5×5×5 k-mesh): 10 s on 4 vCPUs (AMD EPYC).", "r²SCAN single point (10 atoms, 448 k-points): 9 s on 16 vCPUs (AMD EPYC).", "r²SCAN single point with band energies (10 atoms, 5×5×5 k-mesh, bands at 374 k-points): 7 s on 16 vCPUs (AMD EPYC).", "r²SCAN single point with band energies, 2 runs (10 atoms, 5×5×5 k-mesh): 10 s (bands at 60 k-points) and 15 s (bands at 124 k-points) on 4 vCPUs (AMD EPYC).", "r²SCAN+SOC single point with band energies (10 atoms, 5×5×5 k-mesh, with a search for the band edges over many further k-points): 8 s on 16 vCPUs (AMD EPYC).", "Together these used 12 vCPU-minutes.", "Of these, the runs added for a hybrid functional (methods run: HSE06) used 3.7 vCPU-minutes.", "Of these, the runs added for a study of the band edges with spin–orbit coupling (methods run: r²SCAN, r²SCAN+SOC) used 8.7 vCPU-minutes.", "A calculation may also rest on runs that weren't added for it."]}}